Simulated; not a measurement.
{"material": "amorphous Ga₀.₆Al₀.₄O₁.₀₉N₀.₂₇ on Si", "family": "amorphous insulators on silicon, germanium and other cubic channels", "design": {"channel": "Si", "host": "Ga", "guest": "Al", "share": 0.4, "nitrogen": 0.2}, "what": "one cell of amorphous Ga₀.₆Al₀.₄O₁.₀₉N₀.₂₇", "formula": "Al22Ga33N15O60", "method": "Quenched from the melt with the learned potential PET-MAD, which also gave the vibrations, and relaxed with its cell in r²SCAN (our DFT code). The gap with vibrations is from one snapshot, so its difference from the gap at rest is noisy. A gap is at Γ. It passes over one filled level for every 20 anions, and up to as many empty ones that are spread over fewer than ten atoms. The optical permittivity is from r²SCAN in VASP.", "check_against_measurements": {"summary": "This method failed its check, against internal photoemission from one group on 12 channels and photoemission from seven groups on silicon. Between channels, a change in the insulator's conduction edge over the channel's valence edge was 0.68 eV off (root mean square), where 0.5 was allowed and predicting no change gives 0.70. A change of insulator was 0.69 eV off for electrons, against 0.64, and 0.87 for holes, against 0.92. Without silica, both were about twice as far off as predicting no change. Against internal photoemission, the conduction edges of insulators other than silica lay 0.5 eV too low on silicon, on average, and 0.5 eV too high on germanium. Barriers for holes were 0.7 eV too high on average, and Al₂O₃'s and HfO₂'s on silicon 0.9 to 2.3 eV too high. Nine of the alloy channels weren't compared, SiGe among them. The channel's gap, which the barrier for electrons subtracts, is unchecked, as are the density, the permittivity and the bonds.", "properties": {}}, "caveats": ["By our own rule, a cell is partly crystallised if its cations' strongest Bragg peak is over half a perfect crystal's. Glassy ones have 0.15 to 0.4 of it, and some lie between.", "The hybrid's gaps of these glasses can miss those of real films by about 2 eV either way. Silica's is 9.9 eV against a measured 8.9 (Afanas'ev and Stesmans, 2000)."], "quench_ps": 14.4, "partly_crystallised": false, "density_g_cm3": 4.159, "optical_permittivity_zz": 3.295, "gap_ev": {"r2scan": 2.475, "hse06": 3.507, "dielectric_dependent_pbe0": 4.729, "dielectric_dependent_pbe0_with_vibrations": 4.468}, "cations": {"Al": {"anions_around": 4.364, "median_bond_angstrom": 1.815}, "Ga": {"anions_around": 4.212, "median_bond_angstrom": 1.904}}, "largest_force_left_ev_angstrom": 0.026, "structure_from_learned_potential": {"lattice_angstrom": [[11.786, 0.0, 0.0], [0.0, 11.786, 0.0], [0.0, 0.0, 11.786]], "sites_fractional": [["Ga", 0.2216, 0.3638, 0.8263], ["Ga", 0.0162, 0.4191, 0.2308], ["Ga", 0.6284, 0.5701, 0.7061], ["O", 0.0609, 0.4517, 0.0738], ["O", 0.9033, 0.4292, 0.8632], ["Al", 0.9202, 0.3095, 0.4859], ["Ga", 0.3778, 0.7285, 0.4181], ["Al", 0.1705, 0.3728, 0.5423], ["N", 0.0462, 0.0287, 0.2901], ["N", 0.1437, 0.5062, 0.2833], ["O", 0.5792, 0.1398, 0.3324], ["Al", 0.8211, 0.3148, 0.9096], ["O", 0.9293, 0.5905, 0.6975], ["O", 0.7127, 0.3044, 0.8066], ["O", 0.8999, 0.1878, 0.893], ["N", 0.4662, 0.6041, 0.3873], ["O", 0.2042, 0.893, 0.1418], ["Ga", 0.4814, 0.4494, 0.9444], ["Ga", 0.0499, 0.1755, 0.3502], ["N", 0.1134, 0.8363, 0.691], ["Al", 0.9764, 0.5865, 0.5493], ["N", 0.7527, 0.2896, 0.487], ["O", 0.964, 0.9536, 0.9975], ["O", 0.8537, 0.7855, 0.0958], ["O", 0.0615, 0.776, 0.2716], ["Al", 0.8481, 0.5126, 0.365], ["O", 0.9426, 0.6362, 0.9391], ["O", 0.5582, 0.4492, 0.101], ["O", 0.2643, 0.7358, 0.3111], ["Ga", 0.4966, 0.9088, 0.0727], ["O", 0.3376, 0.2142, 0.9267], ["O", 0.3842, 0.4914, 0.6039], ["O", 0.2766, 0.3788, 0.4294], ["Al", 0.2488, 0.3379, 0.2793], ["O", 0.085, 0.68, 0.4903], ["O", 0.3144, 0.4029, 0.1626], ["Ga", 0.4018, 0.4734, 0.4417], ["O", 0.092, 0.4817, 0.6067], ["O", 0.2655, 0.0517, 0.6507], ["Al", 0.8006, 0.7928, 0.465], ["Al", 0.6139, 0.6446, 0.3657], ["O", 0.4139, 0.0424, 0.0898], ["Ga", 0.125, 0.9514, 0.0211], ["Al", 0.487, 0.4068, 0.674], ["O", 0.1027, 0.7972, 0.9527], ["O", 0.1982, 0.0059, 0.8877], ["O", 0.8991, 0.8055, 0.8242], ["Ga", 0.3289, 0.988, 0.4679], ["Ga", 0.1515, 0.9955, 0.7364], ["Ga", 0.3319, 0.6132, 0.9335], ["O", 0.8939, 0.3721, 0.3094], ["Al", 0.8591, 0.6578, 0.8118], ["Ga", 0.1253, 0.6479, 0.3392], ["Al", 0.1703, 0.7822, 0.556], ["N", 0.9239, 0.3102, 0.6612], ["Al", 0.6397, 0.0903, 0.2065], ["O", 0.5866, 0.1896, 0.1095], ["O", 0.299, 0.7064, 0.5586], ["Ga", 0.6467, 0.4009, 0.4627], ["O", 0.5634, 0.8626, 0.9272], ["O", 0.9124, 0.156, 0.4306], ["N", 0.9921, 0.0365, 0.7419], ["N", 0.4183, 0.1248, 0.5074], ["Ga", 0.1647, 0.7541, 0.8177], ["O", 0.4383, 0.8656, 0.4732], ["Ga", 0.285, 0.7625, 0.1552], ["O", 0.5011, 0.3493, 0.4186], ["Al", 0.2981, 0.0826, 0.1877], ["Al", 0.5871, 0.221, 0.8007], ["O", 0.7738, 0.3351, 0.0441], ["Ga", 0.5535, 0.6064, 0.1267], ["Al", 0.3685, 0.6313, 0.6682], ["O", 0.6979, 0.0311, 0.4951], ["O", 0.3211, 0.4502, 0.9181], ["O", 0.8679, 0.6637, 0.4696], ["Ga", 0.9574, 0.8804, 0.6977], ["O", 0.433, 0.7867, 0.1322], ["N", 0.7061, 0.658, 0.8085], ["O", 0.7796, 0.0934, 0.2585], ["O", 0.6546, 0.1545, 0.6729], ["Ga", 0.9155, 0.737, 0.2378], ["O", 0.104, 0.4707, 0.8321], ["N", 0.6324, 0.4373, 0.619], ["O", 0.2435, 0.3121, 0.6664], ["O", 0.6969, 0.5191, 0.3747], ["O", 0.545, 0.3038, 0.9376], ["Ga", 0.9897, 0.2007, 0.7559], ["Ga", 0.7194, 0.8243, 0.1905], ["O", 0.5054, 0.4945, 0.7919], ["N", 0.6407, 0.6923, 0.2199], ["Ga", 0.7517, 0.1544, 0.4073], ["Ga", 0.2049, 0.5039, 0.1339], ["Ga", 0.5883, 0.7076, 0.8951], ["O", 0.2466, 0.6389, 0.0647], ["O", 0.6531, 0.7531, 0.4724], ["O", 0.1272, 0.2329, 0.8485], ["Ga", 0.897, 0.9939, 0.2968], ["Ga", 0.8971, 0.0327, 0.8809], ["O", 0.1116, 0.2801, 0.2494], ["O", 0.912, 0.4641, 0.4927], ["O", 0.1867, 0.1026, 0.0831], ["O", 0.4644, 0.2647, 0.7138], ["O", 0.1925, 0.901, 0.4696], ["Ga", 0.7531, 0.3062, 0.6511], ["O", 0.5115, 0.6851, 0.6631], ["Ga", 0.1504, 0.9119, 0.3059], ["Ga", 0.4667, 0.1652, 0.997], ["Al", 0.0049, 0.4999, 0.947], ["Al", 0.2102, 0.1475, 0.9427], ["O", 0.0771, 0.2772, 0.4768], ["N", 0.5834, 0.9386, 0.6707], ["Ga", 0.3398, 0.1881, 0.6406], ["O", 0.5502, 0.0936, 0.8771], ["N", 0.8232, 0.8519, 0.317], ["Al", 0.9485, 0.7925, 0.9726], ["O", 0.9132, 0.586, 0.2528], ["Al", 0.634, 0.3256, 0.0684], ["Al", 0.6081, 0.9664, 0.8259], ["Ga", 0.5587, 0.073, 0.5694], ["Al", 0.4559, 0.2096, 0.3742], ["N", 0.4893, 0.618, 0.9792], ["O", 0.6306, 0.9502, 0.1473], ["O", 0.8432, 0.8771, 0.5894], ["O", 0.295, 0.9954, 0.3103], ["O", 0.3417, 0.2081, 0.2733], ["Al", 0.9902, 0.4477, 0.7241], ["N", 0.2944, 0.6764, 0.7978], ["Ga", 0.5496, 0.8135, 0.5791], ["O", 0.7589, 0.9905, 0.8108], ["Ga", 0.7421, 0.992, 0.6453]]}, "structure_after_r2scan": {"lattice_angstrom": [[11.957, -0.038, -0.11], [-0.038, 11.753, -0.304], [-0.11, -0.304, 11.556]], "sites_fractional": [["Ga", 0.2157, 0.3656, 0.8198], ["Ga", 0.0224, 0.4163, 0.2304], ["Ga", 0.6742, 0.4966, 0.7628], ["O", 0.0632, 0.4489, 0.0719], ["O", 0.8993, 0.4379, 0.8654], ["Al", 0.9176, 0.3111, 0.4718], ["Ga", 0.3758, 0.7255, 0.4171], ["Al", 0.1697, 0.3729, 0.5345], ["N", 0.0478, 0.0236, 0.2745], ["N", 0.1462, 0.5075, 0.2866], ["O", 0.5794, 0.13, 0.3325], ["Al", 0.8199, 0.3273, 0.9183], ["O", 0.932, 0.5926, 0.6996], ["O", 0.7084, 0.3328, 0.8121], ["O", 0.8941, 0.1992, 0.8928], ["N", 0.4653, 0.6019, 0.3847], ["O", 0.2229, 0.9058, 0.1388], ["Ga", 0.4748, 0.4514, 0.9488], ["Ga", 0.0529, 0.1718, 0.339], ["N", 0.1098, 0.8376, 0.6942], ["Al", 0.9746, 0.5881, 0.5485], ["N", 0.757, 0.2855, 0.4727], ["O", 0.966, 0.9645, 0.0019], ["O", 0.8545, 0.7938, 0.0989], ["O", 0.0632, 0.7775, 0.2611], ["Al", 0.8467, 0.5162, 0.3629], ["O", 0.9508, 0.6436, 0.9444], ["O", 0.5516, 0.4634, 0.1021], ["O", 0.2623, 0.7385, 0.3098], ["Ga", 0.4984, 0.8985, 0.0613], ["O", 0.3428, 0.2073, 0.9233], ["O", 0.3919, 0.4982, 0.6034], ["O", 0.2776, 0.373, 0.4242], ["Al", 0.2553, 0.3208, 0.2698], ["O", 0.0778, 0.681, 0.4879], ["O", 0.3122, 0.394, 0.1578], ["Ga", 0.4024, 0.471, 0.436], ["O", 0.0891, 0.4811, 0.6011], ["O", 0.2622, 0.0554, 0.6456], ["Al", 0.7959, 0.7897, 0.4674], ["Al", 0.6117, 0.6406, 0.3621], ["O", 0.4198, 0.0346, 0.0864], ["Ga", 0.1251, 0.9615, 0.0261], ["Al", 0.4919, 0.4099, 0.6669], ["O", 0.1016, 0.8053, 0.9617], ["O", 0.1951, 0.0069, 0.8851], ["O", 0.8966, 0.8068, 0.8287], ["Ga", 0.3268, 0.9862, 0.4807], ["Ga", 0.1481, 0.9995, 0.7317], ["Ga", 0.3262, 0.6135, 0.9322], ["O", 0.9013, 0.3701, 0.3072], ["Al", 0.8596, 0.6577, 0.8184], ["Ga", 0.1214, 0.6524, 0.3331], ["Al", 0.1674, 0.781, 0.5569], ["N", 0.9205, 0.3073, 0.6577], ["Al", 0.6374, 0.088, 0.199], ["O", 0.5854, 0.1972, 0.115], ["O", 0.2941, 0.7043, 0.5558], ["Ga", 0.6514, 0.3985, 0.458], ["O", 0.5585, 0.859, 0.913], ["O", 0.9123, 0.14, 0.4182], ["N", 0.9891, 0.039, 0.7437], ["N", 0.4239, 0.1231, 0.5112], ["Ga", 0.1599, 0.7598, 0.8229], ["O", 0.4346, 0.8627, 0.4828], ["Ga", 0.2876, 0.7664, 0.1554], ["O", 0.5025, 0.3461, 0.4182], ["Al", 0.3011, 0.0603, 0.185], ["Al", 0.5861, 0.232, 0.805], ["O", 0.7661, 0.3461, 0.0524], ["Ga", 0.5499, 0.6272, 0.1146], ["Al", 0.3635, 0.6391, 0.6699], ["O", 0.7015, 0.0314, 0.4983], ["O", 0.3189, 0.4493, 0.9119], ["O", 0.8638, 0.6609, 0.4673], ["Ga", 0.956, 0.8787, 0.7038], ["O", 0.4358, 0.7869, 0.1388], ["N", 0.7108, 0.6377, 0.8251], ["O", 0.7767, 0.0854, 0.2485], ["O", 0.6602, 0.1644, 0.6783], ["Ga", 0.9142, 0.7386, 0.2388], ["O", 0.099, 0.4686, 0.8301], ["N", 0.6388, 0.4225, 0.6192], ["O", 0.2429, 0.3142, 0.66], ["O", 0.6955, 0.5147, 0.3684], ["O", 0.5419, 0.3062, 0.9426], ["Ga", 0.9861, 0.2035, 0.7565], ["Ga", 0.7208, 0.829, 0.1949], ["O", 0.5202, 0.4822, 0.799], ["N", 0.6442, 0.6962, 0.2211], ["Ga", 0.7469, 0.1449, 0.4005], ["Ga", 0.208, 0.5005, 0.1374], ["Ga", 0.5673, 0.698, 0.8513], ["O", 0.2455, 0.6356, 0.0682], ["O", 0.65, 0.7498, 0.4779], ["O", 0.1295, 0.2327, 0.8473], ["Ga", 0.8993, 0.9989, 0.3075], ["Ga", 0.8981, 0.0417, 0.887], ["O", 0.1142, 0.2769, 0.243], ["O", 0.9037, 0.4644, 0.4948], ["O", 0.1937, 0.1072, 0.0841], ["O", 0.4652, 0.2703, 0.7136], ["O", 0.1879, 0.8991, 0.4743], ["Ga", 0.7533, 0.2955, 0.6407], ["O", 0.4965, 0.7093, 0.6959], ["Ga", 0.1502, 0.9132, 0.3108], ["Ga", 0.4675, 0.1627, 0.9991], ["Al", 0.0074, 0.5062, 0.949], ["Al", 0.2145, 0.1499, 0.9421], ["O", 0.0713, 0.2767, 0.4693], ["N", 0.5897, 0.9445, 0.6705], ["Ga", 0.3426, 0.191, 0.6421], ["O", 0.557, 0.1006, 0.8766], ["N", 0.8261, 0.8546, 0.3258], ["Al", 0.9493, 0.8014, 0.9794], ["O", 0.9137, 0.5863, 0.2512], ["Al", 0.6275, 0.336, 0.0756], ["Al", 0.6114, 0.9692, 0.8293], ["Ga", 0.5633, 0.0727, 0.5709], ["Al", 0.458, 0.2017, 0.375], ["N", 0.4821, 0.6255, 0.9669], ["O", 0.631, 0.9459, 0.1372], ["O", 0.841, 0.8738, 0.5951], ["O", 0.293, 0.9955, 0.3219], ["O", 0.347, 0.1971, 0.2687], ["Al", 0.9878, 0.4484, 0.7179], ["N", 0.2795, 0.6719, 0.7975], ["Ga", 0.5474, 0.8111, 0.587], ["O", 0.7609, 0.9951, 0.8175], ["Ga", 0.7453, 0.9906, 0.6493]]}, "run_times": ["r²SCAN and HSE06 on the channel's crystal in our DFT code (8 atoms): 26 s on 16 vCPUs (Intel Xeon).", "melt, quench and vibrations of the glass with PET-MAD, 6 runs (130 atoms): 3,123 to 5,122 s each on 4 vCPUs (AMD EPYC).", "r²SCAN relaxation of the glass in our DFT code, 6 runs (130 atoms): 196 to 687 s each on 16 vCPUs (AMD EPYC).", "levels of the glass in our DFT code, once with HSE06 and twice with dielectric-dependent PBE0, 6 runs (130 atoms): 336 to 909 s each on 16 vCPUs (AMD EPYC, Intel Xeon).", "melt and quench of the insulator on the channel with PET-MAD, 10 runs (244 atoms): 573 to 1,745 s each on 16 vCPUs (AMD EPYC, Intel Xeon).", "r²SCAN relaxation of the stack in our DFT code, 10 runs (244 atoms): 119 to 172 s each on 16 vCPUs (AMD EPYC, Intel Xeon)."]}